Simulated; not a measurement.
{"step": "CHCHO* + O* → CHCO* + OH*", "face": "Mo(111)", "about": "Part of a network of reactions for the thermal atomic layer deposition of Mo on itself. The slab was cut from the crystal at rev-vdW-DF2's lattice (a = 3.149 Å), and is 9.7 Å thick, with its lowest 50% of atoms held. In rev-vdW-DF2 its surface energy is 8% above that of the lowest face that was tried, (110). In rev-vdW-DF2's tests of this slab with Cl, CO and an adatom, a finer k-mesh than the energies' moved an energy of adsorption by up to 0.03 eV (1.5%), a wider cell (where the site was the same) by 0.010 eV (0.6%), and more held layers by 0.06 eV (3.7%), where the percentages are of those energies' mean size.", "method": "Plane-wave PAW DFT in our DFT code. rev-vdW-DF2 made the structures and vibrations, from starts that learned potentials proposed, and r²SCAN+rVV10, optB88-vdW and RPBE are single points on those structures. optB88-vdW is close kin to rev-vdW-DF2, so their agreement shows little, and RPBE has no dispersion, so it binds large fragments too weakly. A star marks what is adsorbed. Each fragment is alone in its cell on a clean face, where a film that grows is crowded and rough. Energies are electronic, with no zero-point energy unless they say so. The slab is Mo84, with its lowest 42 atoms held, in a cell of 1.20 nm² by 25 Å, with a dipole correction. Its k-mesh is 2×2 shifted for structures and 3×3 shifted for energies, which are extrapolated from a Gaussian smearing of 0.2 eV. Each energy had a search for lower electronic states. rev-vdW-DF2's also tested for a magnet, and the other methods have spin only where it found one. Wavenumbers are with the slab held still, so by the reduced mass the stretch of a bond to one of its atoms is too low, by up to about half where that atom is much the lighter. Reactants and products are each at their lowest found, and apart, from runs that aren't among those timed here. Atoms count as bonded within 1.22 times the sum of their covalent radii plus 0.1 Å, and hollows of different stacking aren't told apart.", "search": "The learned potential PET-MAD began 18 scans and 40 guesses with the bonds half made, and refined the lowest, which it also tried at 24 other places. Another learned potential climbed from 32 copies of the lowest tops. DFT tried 2 of the lowest paths, and a lower one may exist. Moves between sites and conformers are taken to be faster than the step. One calculator jumped between all these structures, which is the likely cause of any warning on its trajectory's energy.", "known_errors": ["Against 15 barriers of small molecules on Ru, Rh, Ir and NiAl, derived from measurements (three are those of functionals that match molecular beams, one of them RPBE), the mean absolute error was 0.41 eV (46% of the mean size) in rev-vdW-DF2, 0.50 (55%) in r²SCAN+rVV10, 0.35 (39%) in optB88-vdW and 0.16 (18%) in RPBE. On average rev-vdW-DF2 put the 7 from the gas 0.56 eV (77%) too low, the 5 splittings on the surface 0.29 eV (31%) too low and the 3 recombinations 0.28 eV (22%) too high. In rev-vdW-DF2, 29 differences between them of over 0.2 eV (0.87 on average) were 58% off, and 86% had the right sign. So rev-vdW-DF2 missed our pass mark (0.2 eV and 25%, with differences under 50% off and 85% right in sign). RPBE met it. Trends between faces are barely tested. No measured case had a halogen, a precursor or a large ligand, or was on Mo or a silicide.", "A random 162 steps were searched again on PET-MAD alone, about three times as hard and from another seed. In rev-vdW-DF2 its top was over 0.1 eV lower (about 14% of a typical barrier) in 24, and that much higher in 11. Only 10 of the lower ones were converged saddles that lead to the products, and those were at most 0.5 eV lower.", "As a test of the program alone, VASP made r²SCAN+rVV10 single points on the same structures for 1099 steps of smaller fragments without spin. Its barriers differed from our DFT code's by a mean 0.004 eV (0.6% of their mean size), and by at most 0.03."], "outcome": "The top is a saddle that was converged on DFT's forces, with a negative curvature along its mode. DFT relaxations from its two sides gave the structures before and after it. Those could stop at 0.05 eV/Å, so either may be a shelf and no true minimum.", "top_above_the_reactants_eV": {"rev-vdW-DF2": 1.4, "r²SCAN+rVV10": 1.42, "optB88-vdW": 1.65, "RPBE": 1.55, "range": "0.25 eV, 17% of their mean size (0.25 eV without RPBE)"}, "reaction_energy_eV": {"rev-vdW-DF2": 0.12, "r²SCAN+rVV10": 0.03, "optB88-vdW": 0.32, "RPBE": 0.19, "range": "0.29 eV, 176% of their mean size (0.29 eV without RPBE)", "signs": "too near zero to tell"}, "rates": {"about": "By transition-state theory, at kT/h over the highest in free energy of the top and the two sides, with no tunnelling, diffusion or count of equivalent paths. Where two fragments meet, a constant is per site, and is to be multiplied by both coverages. The adsorbate's atoms vibrate harmonically on a rigid slab, with imaginary modes and those under 50 cm⁻¹ raised to that, which understates the entropy of what is loosely bound.", "°C": [200, 300, 400], "forward": {"rev-vdW-DF2_zero_point_change_to_the_top_eV": -0.2, "rev-vdW-DF2_prefactor_over_the_top_at_300_°C_per_s": "2.2e+12", "log10_rate_constant_per_s": {"rev-vdW-DF2": [-0.5, 1.8, 3.4], "r²SCAN+rVV10": [-0.7, 1.6, 3.3], "optB88-vdW": [-3.1, -0.4, 1.6], "RPBE": [-2.1, 0.5, 2.3], "range": [2.6, 2.2, 1.8], "range_without_RPBE": [2.6, 2.2, 1.8]}}, "backward": {"rev-vdW-DF2_zero_point_change_to_the_top_eV": -0.14, "rev-vdW-DF2_prefactor_over_the_top_at_300_°C_per_s": "3.8e+12", "log10_rate_constant_per_s": {"rev-vdW-DF2": [0.4, 2.6, 4.1], "r²SCAN+rVV10": [-0.7, 1.6, 3.3], "optB88-vdW": [-0.1, 2.1, 3.7], "RPBE": [-0.4, 1.8, 3.5], "range": [1.1, 1.0, 0.8], "range_without_RPBE": [1.1, 1.0, 0.8]}}}, "in_rev-vdW-DF2": {"apart": {"CHCHO*": "C to 3 Mo; O to 1 Mo", "O*": "O to 4 Mo", "CHCO*": "C to 4 Mo (×2); O to 1 Mo", "OH*": "O to 2 Mo"}, "along_the_path": {"before": {"eV_against_the_top_on_the_structures_mesh": -0.6, "parting_C3–H4_Å": 1.14, "forming_H4–O6_Å": 2.17, "bonded": "C to 4 Mo (×2); H to 1 Mo; O to 1 Mo; O to 2 Mo"}, "top": {"eV_against_the_top_on_the_structures_mesh": 0.0, "parting_C3–H4_Å": 1.46, "forming_H4–O6_Å": 1.35, "bonded": "C to 4 Mo (×2); H to 1 Mo; O to 1 Mo; O to 2 Mo"}, "after": {"eV_against_the_top_on_the_structures_mesh": -1.22, "parting_C3–H4_Å": 2.95, "forming_H4–O6_Å": 0.97, "bonded": "C to 4 Mo (×2); O to 1 Mo; O to 2 Mo"}}, "at_the_top": {"bonds_to_the_slab_Å": {"C1–Mo(s)": [2.24, 2.27, 2.3, 2.43], "C3–Mo(s)": [2.33, 2.41, 2.42, 2.47], "H4–Mo(s)": [1.97], "O5–Mo(s)": [2.01], "O6–Mo(s)": [1.97, 2.09]}, "own_bonds_Å": {"C1–H2": 1.14, "C1–C3": 1.49, "C3–O5": 1.37}, "bader_charge_e": -2.42, "bader_charges_e": {"C1": -0.72, "H2": 0.0, "C3": 0.04, "H4": 0.31, "O5": -1.02, "O6": -1.03}, "work_function_eV": {"clean": 4.27, "with_it": 4.55}, "d_band_centre_of_the_bonded_atoms_when_clean_eV": -0.15, "largest_move_of_a_slab_atom_Å": 0.15, "wavenumbers_cm-1": "1527i 170 219 243 321 342 373 430 469 563 608 700 832 975 1059 1064 1367 2589", "structure_Å": "C1 0.00 0.00 0.68; H2 0.01 0.72 1.56; C3 1.16 -0.91 0.86; H4 1.19 -2.33 1.24; O5 2.18 -0.52 1.68; O6 1.89 -3.49 1.26; Mo(s) 0.90 -0.10 -1.39; Mo(s) -1.75 0.38 -0.68; Mo(s) 0.04 2.33 0.02; Mo(s) -0.90 -2.02 0.05; Mo(s) 1.73 -2.61 -0.63; Mo(s) 3.41 -0.48 0.09; Mo(s) 2.50 -4.96 0.10"}}, "run_times": ["a search for a fragment's poses with the learned potential PET-MAD (89 atoms): 361 s on 16 vCPUs (AMD EPYC).", "a search for a step's saddles with the learned potential PET-MAD (90 atoms): 1,116 s on 16 vCPUs (Intel Xeon).", "rev-vdW-DF2 search for a saddle and its ends in our DFT code, with the learned potential PET-MAD choosing the steps (90 atoms): 805 s on 16 vCPUs (AMD EPYC).", "rev-vdW-DF2 relaxation of a slab in our DFT code (84 atoms): 71 s on 16 vCPUs (Intel Xeon).", "rev-vdW-DF2 single point on a slab in our DFT code, with a search for lower electronic states, 3 runs (84 to 90 atoms): 55 to 929 s each on 16 vCPUs (AMD EPYC, Intel Xeon).", "r²SCAN+rVV10 single point on a slab in our DFT code, with a search for lower electronic states, 2 runs (84 to 90 atoms): 183 to 267 s each on 16 vCPUs (AMD EPYC, Intel Xeon).", "optB88-vdW single point on a slab in our DFT code, with a search for lower electronic states, 2 runs (84 to 90 atoms): 81 to 115 s each on 16 vCPUs (Intel Xeon).", "RPBE single point on a slab in our DFT code, with a search for lower electronic states, 2 runs (84 to 90 atoms): 94 to 168 s each on 16 vCPUs (Intel Xeon).", "searches for saddles and their ends with a learned potential, and not DFT (90 atoms): 8 s on one shared H100.", "rev-vdW-DF2 force constants of an adsorbate by finite differences in our DFT code (90 atoms): 997 s on 16 vCPUs (AMD EPYC)."]}